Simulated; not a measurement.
{"formula": "SrFe12O19", "space_group": "P6_3/mmc", "property": "the electronic and static permittivities, Born charges and optical vibrations at Γ", "method": {"name": "the dielectric response, starting from the crystal as relaxed in PBE+U (U = 3.5 eV on Fe)", "program": "our DFT code", "run_in": "PBE+U", "as_run": ["Our DFT code calculated the response to a field and the vibrations at Γ by perturbation theory in PBE+U, for the relaxed crystal, in its magnetic order."], "by_quantity": ["birefringence: PBE+U, of the electrons alone, at long wavelengths; in size", "refractive index: PBE+U, of the electrons alone, at long wavelengths"], "in_general": "Perturbation theory gives the electronic permittivity and, except in most magnets, the Born charges. Where it can't take the ground state's functional, another stands in. Harmonic vibrations give the ions' part. Against measurements, r²SCAN's electronic permittivity was typically 5% off (HSE06's 2%), at worst 31% high or 66% low, and the top frequency 3%. Across 120 crystals, r²SCAN's static permittivity was typically 4% off below 20, and 21% above. Our DFT code gives the electrons' response and force constants. A repeat uses VASP. Our own scripts take slopes where runs give only forces or Berry phases, impose symmetry and sum rules, find the modes, and apply Gonze and Lee's formulas."}, "notes": ["Our DFT code calculated the response to a field and the vibrations at Γ by perturbation theory in PBE+U, for the relaxed crystal, in its magnetic order."], "caution": "Some of these results are doubtful; see the notes after them.", "structure": {"cell": {"a": 5.957, "c": 23.311}, "sites": [["Sr", "2c", "1/3", "2/3", 0.25], ["Fe", "2a", 0, 0, 0], ["Fe", "2b", 0, 0, 0.25], ["Fe", "4f", "1/3", "2/3", 0.5267], ["Fe", "4f", "1/3", "2/3", 0.6907], ["Fe", "12k", 0.1689, 0.3378, 0.1092], ["O", "4e", 0, 0, 0.1517], ["O", "4f", "1/3", "2/3", 0.0555], ["O", "6h", 0.8184, 0.6368, 0.25], ["O", "12k", 0.1575, 0.315, 0.5524], ["O", "12k", 0.4955, 0.991, 0.1516]], "relaxed_in": "PBE+U (U = 3.5 eV on Fe)", "starting_structure": "a measured one from the Crystallography Open Database"}, "values": {"electronic_permittivity": 7.46, "static_permittivity": null, "refractive_index": 2.731, "birefringence": 0.17, "lowest_optical_vibration_at_Γ_in_cm⁻¹": 16, "highest_vibration_at_Γ_without_the_longitudinal_shift_in_cm⁻¹": 676, "highest_vibration_at_Γ_with_the_longitudinal_shift_in_cm⁻¹": 676}, "notes_on_the_results": {"notes": ["Electronic permittivity ε∞, with the ions held: 7.76 in the plane of a and b and 6.84 along c, with a mean of 7.46. Well below the gap and above the vibrations, the mean gives a refractive index of 2.731, and the birefringence is 0.170, with the lower index for a field along c.", "Born charges in e, as means over directions, with their range over an element's sites: Sr +2.73, Fe +3.23 to +4.61, O −2.77 to −2.23.", "The static permittivity is too unsure to count as a result. A polar vibration, at 16 cm⁻¹, is too near zero to tell whether the crystal would distort, since for such a vibration a real frequency under 20 cm⁻¹ can't be told from an imaginary one. As calculated, the static permittivity would be 32.1 in the plane of a and b and 164 along c, with a mean of 75.9. The polar vibrations' mean frequency, weighted by what each adds and taken over inverse squares, is only roughly 19 cm⁻¹.", "Optical vibrations at Γ, without the longitudinal shift, run from 16 to 676 cm⁻¹, and number 189. The lowest one's kinetic energy is 82% Fe and 15% Sr, and the highest one's 99% O. With the field that a long polar wave brings, the polar vibrations reach 646 cm⁻¹ at most, so the highest frequency is still the 676 of one that isn't polar."], "on_the_method": {"caveats": ["The static permittivity is too unsure to count as a result. A polar vibration, at 16 cm⁻¹, is too near zero to tell whether the crystal would distort, since for such a vibration a real frequency under 20 cm⁻¹ can't be told from an imaginary one."]}}, "run_times": {"this_calculation": ["Our DFT code, PBE+U DFPT Γ-point phonons, permittivity and Born charges with their ground state (64 atoms, 50 k-points, 72-point k-mesh for the field's response in a reduced basis, spin-polarised): 1.8 h on 32 vCPUs (AMD EPYC)."]}}